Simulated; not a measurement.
{"formula": "La2Sc2Ge2C", "space_group": "I4/mmm", "property": "optical response and colour of a metal", "method": {"name": "r²SCAN", "program": "dft", "known_error": "In our tests on 21 metals, its reflectance near 633 nm missed the measured one by 4 percentage points in the median, but by 19 to 28 in copper, TiN and AuAl₂, and in an earlier test by 38 in VN."}, "notes": ["The spectrum is that of independent particles, without local fields or spin–orbit coupling. The free electrons' damping isn't calculated, but taken as 0.1 eV. The transitions between bands are smeared by 0.1 eV, and their lifetimes, which would smooth peaks and dips, are left out.", "A reflectance is a flat surface's at normal incidence, and the colour is that of its mirror reflection in daylight. They and ε are means over polarisations. The film is free-standing and has that mean ε, and the sunlight is AM1.5G. The sphere is far smaller than the wavelength, and a value for a range is a mean over photon energy. The dip is the lowest clear local minimum from 390 to 750 nm, and its place is only rough.", "r²SCAN misplaces the f levels of La, so the transitions from or to them are unreliable."], "caution": "Some of these results are doubtful; see the notes after them.", "values": {"unscreened_plasma_energy_of_free_electrons_eV": null, "polarisation_of_plasmon_and_onset": "none, as they are those of the mean ε", "lowest_plasmon_eV": null, "interband_onset_eV": null, "reflectance_percent": {"450 nm": 37, "550 nm": 39, "633 nm": 44, "650 nm": 46}, "permittivity_at_633_nm": {"ε1": 2.6, "ε2": 13}, "dip_in_reflectance": {"wavelength_nm": 410, "reflectance_percent": 37}, "interband_ε2": {"0.5 eV": 19, "0.75 eV": 19, "1 eV": 15, "1.25 eV": 22, "1.5 eV": 23, "2 eV": 13, "3 eV": 10, "5 eV": 8.7}, "colour_CIELAB": {"L*": 69, "a*": 2, "b*": 3, "C*": 4}, "sunlight_absorbed_by_an_opaque_piece_percent": 55, "daylight_through_a_10_nm_film_percent": 36, "width_of_hyperbolic_range_eV": 0.0, "absorption_of_a_small_sphere_in_water_um2_per_um3": {"400 to 700 nm": 16, "700 to 1350 nm": 4.6}, "mean_interband_ε2_from_800_to_2500_nm": 19}, "structure": {"cell": {"a": 4.491, "c": 16.03}, "sites": [["La", "4e", 0, 0, 0.1639], ["Sc", "4c", 0, 0.5, 0], ["Ge", "4e", 0, 0, 0.3753], ["C", "2a", 0, 0, 0]], "relaxed_in": "r²SCAN", "starting_structure": "a calculated one from the Alexandria database"}, "ground_state": {"method": "r²SCAN", "program": "dft", "energy_above_hull_meV_per_atom": 0, "magnetic_order": "none"}, "notes_on_the_results": {"notes": ["In this method it is a semimetal, whose few free carriers depend on how the Fermi level is smeared. Their plasma energy comes out about 1.3 eV, which is too rough to count as a value, and the plasmon gets none either.", "Up to 8 eV, the mean ε₂ of the transitions between bands has a local peak of 23 at 1.4 eV. It is already over 1 at 0.3 eV, the lowest energy that is looked at, so no onset is given.", "The absorption of a small sphere of it in water has no strong, clear peak between 0.5 and 5 eV, but rises to 52 μm² per μm³ by 5 eV. The sphere's plasmon needs ε₁ near −3.5 and a small ε₂.", "From 5.35 eV to 5.64 eV, ε₁ is negative for one polarisation and positive for another, and that is the widest of several such stretches. But to count as hyperbolic it has to be larger in size than ε₂ in both, and no such range is 0.05 eV wide. Within that stretch it comes nearest at 5.50 eV, where ε is −1.4 + 9.7i across c and 1.1 + 7.8i along c."]}, "run_times": {"this_property": ["r²SCAN single point with independent-particle optics (7 atoms, 400 k-points, 80 empty bands): 24 min on 4 vCPUs (AMD EPYC)."]}}